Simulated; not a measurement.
{"formula": "La4CuSi3", "space_group": "Pmm2", "property": "a calculation that gave no result", "of": {"calculation": "magnetocrystalline anisotropy", "settings": {"functional": "r2SCAN", "self-consistent": false}}, "method": {"name": "magnetocrystalline anisotropy, for the crystal as relaxed in r²SCAN", "program": "dft"}, "notes": ["The remaining notes are on the crystal's structure and ground state.", "r²SCAN can give a metal moments that are too large, or that the real one lacks, and can choose the wrong order."], "caution": "The crystal's structure or ground state is in some doubt; see the notes after the results.", "structure": {"cell": {"a": 4.094, "b": 4.453, "c": 11.413}, "sites": [["La", "1a", 0, 0, 0], ["La", "1b", 0, 0.5, 0.5003], ["La", "1c", 0.5, 0, 0.2859], ["La", "1d", 0.5, 0.5, 0.7831], ["Cu", "1a", 0, 0, 0.6924], ["Si", "1b", 0, 0.5, 0.2073], ["Si", "1c", 0.5, 0, 0.5783], ["Si", "1d", 0.5, 0.5, 0.0781]], "relaxed_in": "r²SCAN", "starting_structure": "a calculated one from the Alexandria database"}, "ground_state": {"method": "r²SCAN", "program": "dft", "energy_above_hull_meV_per_atom": 61, "magnetic_order": "ferrimagnetic", "kind_of_order_is_decided_in_this_method": false}, "notes_on_the_results": {"notes": ["The anisotropy is not settled, since the spins' response to spin–orbit coupling could not be solved.", "The remaining notes are on the crystal's structure and ground state.", "The magnetic order is undecided, since the lowest states are too close to rank with confidence."]}, "run_times": {"this_calculation": ["r²SCAN single point with force-theorem magnetic anisotropy, stopped by an error (8 atoms, 216 k-points, spin-polarised): 83 s on 16 vCPUs (AMD EPYC)."]}}